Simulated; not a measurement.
{"formula": "Cs4SnGe3Cl12", "space_group": "Im-3m", "property": "relaxed structure and formation energy", "method": {"name": "r²SCAN+rVV10", "program": "dft"}, "notes": ["A learned potential took the relaxation's first steps, and DFT finished it. No distortion of lower symmetry was looked for, except any that an order of spins or orbitals brings, so the crystal may be unstable against one.", "The values with spin–orbit coupling rest on a further run, with no atom moved. All the others leave it out.", "The hull is built from a list of measured and predicted phases of these elements, in the same method. Most of those were relaxed by a learned potential and then loosely by DFT, which in a few left the potential's cell as it was.", "A label such as Cl1 counts that element's sites, in the structure's order.", "The formation energy is relative to bcc Cs, grey Sn, diamond Ge and Cl₂ molecules.", "Our list of phases has no other structure of this formula, so none was compared.", "With spin–orbit coupling a gap in r²SCAN+rVV10 is usually too narrow, so it needn't be nearer the real one than the gap without."], "caution": "Some of these results are doubtful; see the notes after them.", "values": {"formation_energy_eV_per_atom": -1.606, "energy_above_hull_meV_per_atom": 41, "cohesive_energy_eV_per_atom": 3.33, "band_gap_eV": 0.78, "density_g_per_cm3": 3.59, "volume_Å3_per_atom": 29.89, "magnetic_order": "none", "formation_energy_with_spin_orbit_eV_per_atom": -1.604, "band_gap_with_spin_orbit_eV": 0.59, "dimensions_of_bonding": 3, "is_polar": false, "nearest_neighbours_Å": {"Ge–Cl": 2.58, "Sn–Cl": 2.73, "Cs–Cl": 3.75}, "neighbours": {"Cs": "12 Cl at 3.75 Å [CsCl₁₂ cuboctahedron]", "Sn": "6 Cl at 2.73 Å [SnCl₆ octahedron]", "Ge": "6 Cl (2 at 2.58 and 4 at 2.65 Å) [GeCl₆ octahedron]", "Cl1": "2 Ge at 2.65 Å (180° apart) and 4 Cs at 3.75 Å", "Cl2": "1 Ge at 2.58 Å, 1 Sn at 2.73 Å (Ge–Cl–Sn 180°) and 4 Cs at 3.75 Å"}, "lowest_mixture_of_other_formulas": [{"formula": "CsGeCl3", "space_group": "R3m", "share_of_atoms": 0.5, "formation_energy_eV_per_atom": -1.599, "structure_is_from": "the Materials Project"}, {"formula": "Cs2SnCl6", "space_group": "Fm-3m", "share_of_atoms": 0.45, "formation_energy_eV_per_atom": -1.883, "structure_is_from": "the Materials Project"}, {"formula": "Ge", "share_of_atoms": 0.05}], "energy_above_that_mixture_meV_per_atom": 41}, "structure": {"cell": {"a": 10.613}, "sites": [["Cs", "8c", 0.25, 0.25, 0.25], ["Sn", "2a", 0, 0, 0], ["Ge", "6b", 0, 0.5, 0.5], ["Cl", "12d", 0.25, 0, 0.5], ["Cl", "12e", 0.2571, 0, 0]], "relaxed_in": "r²SCAN+rVV10", "before_relaxation": {"source": "a calculated one from the Alexandria database", "space_group": "Im-3m", "cell": {"a": 10.824}, "sites": [["Cs", "8c", 0.25, 0.25, 0.25], ["Sn", "2a", 0, 0, 0], ["Ge", "6b", 0, 0.5, 0.5], ["Cl", "12d", 0.25, 0, 0.5], ["Cl", "12e", 0.2573, 0, 0]]}}, "notes_on_the_results": {"notes": ["Through its 6 Cl, Sn shares corners with 6 Ge. Through its 6 Cl, Ge shares corners with 2 Sn and 4 Ge (Ge–Cl–Ge 180°). That count leaves out Cs.", "No moments survive from a start with parallel spins.", "Whether the band gap is direct is left open, since the calculated cell is nearly 4 copies of a smaller one, whose bands it folds together.", "At its size, the gap in r²SCAN+rVV10 is typically 20 to 40% too narrow, by our tests, and can be under half the real one."], "on_the_method": {"known_error": "On compounds with a large volume per atom in our tests, it missed measured formation enthalpies by 0.06 eV per atom and volumes by 1.7% on average. Its competing phases and elements may have used any of our builds. Put on one zero, their energies agreed within 0.13 meV per atom in nine of ten, but about one magnetic run in fifty ended in another state."}}, "run_times": {"relaxation_and_ground_state": ["The learned potential PET-MAD, first guess at the structure, which DFT may not use (20 atoms): 14 s on 4 vCPUs (Intel Xeon).", "r²SCAN+rVV10 single point, 3 runs (20 atoms): from 12 s (3×3×3 k-mesh) to 26 s (3×3×3 k-mesh, spin-polarised) on 4 vCPUs (Intel Xeon), summing to 53 s.", "r²SCAN+rVV10 relaxation (20 atoms, 3×3×3 k-mesh, 5 steps): 8 s on 16 vCPUs (Intel Xeon).", "r²SCAN+rVV10 single point with band energies (20 atoms, 32 k-points, bands at 19 k-points): 11 s on 16 vCPUs (Intel Xeon).", "r²SCAN+rVV10 single point with band energies (20 atoms, 32 k-points, bands at 2 k-points): 21 s on 4 vCPUs (Intel Xeon).", "r²SCAN+rVV10+SOC single point with band energies, 2 runs (20 atoms, 3×3×3 k-mesh): 13 s (with a search for the band edges over many further k-points) and 16 s (bands at 5 k-points) on 16 vCPUs (Intel Xeon).", "Together these used 19 vCPU-minutes."]}}